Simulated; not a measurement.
{"formula": "La2Pt2O7", "space_group": "Fd-3m", "property": "infrared spectrum", "method": {"name": "r²SCAN, from the harmonic vibrations at Γ and the Born charges", "program": "dft", "known_error": "In our tests of r²SCAN on 200 measured infrared and Raman lines of 41 crystals, half of the frequencies were within 1.6% and nine in ten within 7%, soft ones worst, but no intensity was compared with a measurement."}, "notes": ["By symmetry, the optical modes are A1g + Eg + 4T2g, seen in Raman spectra alone; 7T1u, seen in infrared spectra alone; and 3A2u + 3Eu + 2T1g + 4T2u, seen in neither.", "Only a few kinds of bond are examined in naming a mode's motion, so it may also stretch others.", "The lines are at their harmonic, transverse frequencies. Stability away from Γ wasn't calculated. Intensities are areas, averaged over directions and for a mole of the formula as it's written. A relative one has the largest as 100, and is null where symmetry forbids the line. Only the main shares of the kinetic energy are given.", "The values leave out spin–orbit coupling.", "The remaining notes are on the crystal's structure and ground state.", "In our tests on compounds of Rh, Ir, Pd, Pt or Au with oxygen or a halogen, the gap in r²SCAN was typically 30 to 50% narrower than HSE06's, which may itself be too wide."], "values": {"infrared_active_lines": 7, "strongest_line_cm-1": 545, "its_intensity_km_per_mol": 3902, "total_intensity_km_per_mol": 6918, "highest_polar_longitudinal_frequency_cm-1": 614, "lines": [{"frequency_cm-1": 59, "symmetry": "T2u", "relative_intensity": null, "raman_active": false, "kinetic_energy": "La 96%"}, {"frequency_cm-1": 100, "symmetry": "T1u", "relative_intensity": 10, "raman_active": false, "kinetic_energy": "La 52%, Pt 39%"}, {"frequency_cm-1": 105, "symmetry": "Eu", "relative_intensity": null, "raman_active": false, "kinetic_energy": "La 72%, Pt 24%"}, {"frequency_cm-1": 144, "symmetry": "T1u", "relative_intensity": 5, "raman_active": false, "kinetic_energy": "La 68%, Pt 25%"}, {"frequency_cm-1": 157, "symmetry": "T2u", "relative_intensity": null, "raman_active": false, "kinetic_energy": "Pt 90%"}, {"frequency_cm-1": 196, "symmetry": "T1u", "relative_intensity": 2, "raman_active": false, "kinetic_energy": "Pt 58%, La 30%"}, {"frequency_cm-1": 201, "symmetry": "Eu", "relative_intensity": null, "raman_active": false, "kinetic_energy": "Pt 64%, La 28%"}, {"frequency_cm-1": 201, "symmetry": "A2u", "relative_intensity": null, "raman_active": false, "kinetic_energy": "Pt 94%"}, {"frequency_cm-1": 228, "symmetry": "T1g", "relative_intensity": null, "raman_active": false, "kinetic_energy": "O 100%"}, {"frequency_cm-1": 293, "symmetry": "A2u", "relative_intensity": null, "raman_active": false, "kinetic_energy": "La 98%"}, {"frequency_cm-1": 297, "symmetry": "T1u", "relative_intensity": 17, "raman_active": false, "kinetic_energy": "O 87%"}, {"frequency_cm-1": 299, "symmetry": "T2g", "relative_intensity": null, "raman_active": true, "kinetic_energy": "O 100%"}, {"frequency_cm-1": 318, "symmetry": "T2u", "relative_intensity": null, "raman_active": false, "kinetic_energy": "O 95%"}, {"frequency_cm-1": 391, "symmetry": "T1u", "relative_intensity": 44, "raman_active": false, "kinetic_energy": "O 88%"}, {"frequency_cm-1": 419, "symmetry": "Eg", "relative_intensity": null, "raman_active": true, "kinetic_energy": "O 100%"}, {"frequency_cm-1": 434, "symmetry": "T2g", "relative_intensity": null, "raman_active": true, "kinetic_energy": "O 100%"}, {"frequency_cm-1": 501, "symmetry": "A1g", "relative_intensity": null, "raman_active": true, "kinetic_energy": "O 100%"}, {"frequency_cm-1": 502, "symmetry": "A2u", "relative_intensity": null, "raman_active": false, "kinetic_energy": "O 95%"}, {"frequency_cm-1": 518, "symmetry": "T1u", "relative_intensity": 0, "raman_active": false, "kinetic_energy": "O 95%", "motion": "stretches Pt–O"}, {"frequency_cm-1": 534, "symmetry": "Eu", "relative_intensity": null, "raman_active": false, "kinetic_energy": "O 88%"}, {"frequency_cm-1": 537, "symmetry": "T2g", "relative_intensity": null, "raman_active": true, "kinetic_energy": "O 100%"}, {"frequency_cm-1": 545, "symmetry": "T1u", "relative_intensity": 100, "raman_active": false, "kinetic_energy": "O 88%", "motion": "stretches Pt–O"}, {"frequency_cm-1": 560, "symmetry": "T2u", "relative_intensity": null, "raman_active": false, "kinetic_energy": "O 95%", "motion": "stretches Pt–O"}, {"frequency_cm-1": 588, "symmetry": "T1g", "relative_intensity": null, "raman_active": false, "kinetic_energy": "O 100%", "motion": "stretches Pt–O"}, {"frequency_cm-1": 613, "symmetry": "T2g", "relative_intensity": null, "raman_active": true, "kinetic_energy": "O 100%", "motion": "stretches Pt–O"}]}, "structure": {"origin_choice": 2, "cell": {"a": 10.541}, "sites": [["La", "16c", 0, 0, 0], ["Pt", "16d", 0.5, 0.5, 0.5], ["O", "8a", 0.125, 0.125, 0.125], ["O", "48f", 0.4188, 0.125, 0.125]], "relaxed_in": "r²SCAN", "starting_structure": "a calculated one from the Materials Project"}, "ground_state": {"method": "r²SCAN", "program": "dft", "energy_above_hull_meV_per_atom": 1, "magnetic_order": "none"}, "notes_on_the_results": {"notes": ["The Born charges, as means over directions and each element's atoms, are 4.24 for La, 2.71 for Pt and −1.98 for O. A line's dipole needn't follow from the mean Born charges, since their principal values run from 1.06 to 3.53 for Pt and from −2.98 to −1.25 for O. A flat surface's strongest phonon polariton, at which the permittivity is −1, lies at 605 cm⁻¹."]}, "run_times": {"this_property": ["r²SCAN DFPT Γ-point phonons, permittivity and Born charges with their ground state (22 atoms, 4×4×4 k-mesh, further k-points of its own for the field's response): 51 s on 16 vCPUs (AMD EPYC)."]}}